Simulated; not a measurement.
{"formula": "Na2InAlTe4", "space_group": "I-4", "property": "relaxed structure and formation energy", "method": {"name": "r²SCAN+rVV10", "program": "dft", "known_error": "On compounds with a large volume per atom in our tests, it missed measured formation enthalpies by 0.06 eV per atom and volumes by 1.7% on average. Its competing phases and elements may have used any of our builds. Put on one zero, their energies agreed within 0.13 meV per atom in nine of ten, but about one magnetic run in fifty ended in another state."}, "notes": ["A learned potential took the relaxation's first steps, and DFT finished it. No distortion of lower symmetry was looked for, except any that an order of spins or orbitals brings, so the crystal may be unstable against one.", "The values with spin–orbit coupling rest on a further run, with no atom moved. All the others leave it out.", "The hull is built from a list of measured and predicted phases of these elements, in the same method. Most of those were relaxed by a learned potential and then loosely by DFT, which in a few left the potential's cell as it was.", "A label such as Na1 counts that element's sites, in the structure's order.", "The formation energy is relative to bcc Na, fcc In, fcc Al and trigonal Te.", "Our list of phases has no other structure of this formula, so none was compared.", "The gap in r²SCAN+rVV10 is typically 20 to 30% too narrow, by our tests.", "With spin–orbit coupling a gap in r²SCAN+rVV10 is usually too narrow, so it needn't be nearer the real one than the gap without."], "structure": {"cell": {"a": 7.231, "c": 10.708}, "sites": [["Na", "2a", 0, 0, 0], ["Na", "2c", 0, 0.5, 0.25], ["In", "2b", 0, 0, 0.5], ["Al", "2d", 0, 0.5, 0.75], ["Te", "8g", 0.2067, 0.2615, 0.6314]], "relaxed_in": "r²SCAN+rVV10", "before_relaxation": {"source": "a calculated one, made by putting other elements into a structure from the Materials Project or the Crystallography Open Database and relaxing it with the learned potential PET-OMat", "space_group": "I-4", "cell": {"a": 7.15, "c": 11.736}, "sites": [["Na", "2a", 0, 0, 0], ["Na", "2c", 0, 0.5, 0.25], ["In", "2b", 0, 0, 0.5], ["Al", "2d", 0, 0.5, 0.75], ["Te", "8g", 0.2051, 0.2618, 0.6314]]}}, "values": {"formation_energy_eV_per_atom": -0.756, "energy_above_hull_meV_per_atom": 14, "cohesive_energy_eV_per_atom": 3.09, "band_gap_eV": 2.2, "gap_is_direct": true, "least_direct_gap_eV": 2.2, "density_g_per_cm3": 4.14, "volume_Å3_per_atom": 35.0, "magnetic_order": "none", "formation_energy_with_spin_orbit_eV_per_atom": -0.749, "band_gap_with_spin_orbit_eV": 2.03, "least_direct_gap_with_spin_orbit_eV": 2.03, "dimensions_of_bonding": 3, "is_polar": false, "nearest_neighbours_Å": {"Al–Te": 2.61, "In–Te": 2.79, "Na–Te": 3.07}, "neighbours": {"Na1": "4 Te at 3.07 Å [NaTe₄ tetrahedron, angles 102 to 126°]", "Na2": "4 Te at 3.11 Å [NaTe₄, with angles of 100 and 132°]", "In": "4 Te at 2.79 Å [InTe₄ tetrahedron, angles 105 to 119°]", "Al": "4 Te at 2.61 Å [AlTe₄ tetrahedron, angles 104 to 122°]", "Te": "1 Al at 2.61 Å, 1 In at 2.79 Å and 2 Na at 3.07 and 3.11 Å"}, "lowest_mixture_of_other_formulas": [{"formula": "NaAlTe2", "space_group": "I4/mcm", "share_of_atoms": 0.5, "formation_energy_eV_per_atom": -0.811, "structure_is_from": "the Materials Project"}, {"formula": "NaInTe2", "space_group": "I4/mcm", "share_of_atoms": 0.5, "formation_energy_eV_per_atom": -0.729, "structure_is_from": "the Materials Project"}], "energy_above_that_mixture_meV_per_atom": 14}, "notes_on_the_results": {"notes": ["Through its 4 Te, each Na shares corners with 4 Na (Na–Te–Na 93°), 4 In and 4 Al. Through its 4 Te, In shares corners with 8 Na and 4 Al. Through its 4 Te, Al shares corners with 8 Na and 4 In.", "No moments survive from a start with parallel spins.", "The band gap is direct, at Γ."]}, "run_times": {"relaxation_and_ground_state": ["r²SCAN+rVV10 single point, 3 runs (8 atoms): from 4 s (3×3×3 k-mesh) to 10 s (5×5×5 k-mesh) on 4 vCPUs (Intel Xeon), summing to 23 s.", "r²SCAN+rVV10 relaxation (8 atoms, 32 k-points, 6 steps): 21 s on 4 vCPUs (Intel Xeon 6975P-C).", "r²SCAN+rVV10 single point with band energies, 2 runs (8 atoms, 4×4×4 k-mesh): 12 s (bands at 3 k-points) and 26 s (bands at 53 k-points) on 4 vCPUs (Intel Xeon).", "r²SCAN+rVV10+SOC single point with band energies, 2 runs (8 atoms, 3×3×3 k-mesh): 14 s (bands at 7 k-points) and 37 s (with a search for the band edges over many further k-points) on 4 vCPUs (Intel Xeon).", "Together these used 8.9 vCPU-minutes."]}}